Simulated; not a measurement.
{"formula": "Nb2Ge", "space_group": "I4/mmm", "property": "orbital make-up of the electronic states", "method": {"name": "r²SCAN, with Löwdin's projections of the states", "program": "our DFT code", "known_error": "In our tests on 61 crystals, our DFT code and VASP agreed within 0.05 eV on a centre and 1 point on a share nine times in ten, but another choice of orbitals often changes a share by 10 to 60% of itself, and typically moves a centre by 0.1 eV, or by 0.3 for an early metal's d and 0.7 for a metal's p."}, "notes": ["Our DFT code projects the states on free atoms' orbitals, made orthogonal by Löwdin's method, and our own script averages over energy, so counts and shares are approximate.", "A shell's centre is the mean energy of the middle 80% of its filled states, over all its element's atoms, and its marks are the means around their 10% and 90% points. Its count includes its share of the bonds, so a formally empty shell has one too.", "Energies are from the Fermi level, and states are counted down to −17 eV. A shell may have gaps between its marks, so its centre is a mean and needn't be a level. Weight in a distant band can pull a mark far out, and the centre too.", "Densities of states are of both spins, and are converged to about 5%, except beside narrow peaks and in dips. Those at the Fermi level are averaged over about 0.1 eV, so beside a steep edge they take in its tail.", "The rest of the states lies in shells that aren't named, such as most elements' outer s, or in no orbital, as between the atoms. Most metals' empty p shells aren't projected on, so their neighbours' counts and shares take in part of that weight."], "caution": "The crystal's structure or ground state is in some doubt; see the notes after the results.", "values": {"filled_shells": {"Nb 4d": {"electrons_per_atom": 4.3, "centre_eV": -2.54, "lower_mark_eV": -5.6, "upper_mark_eV": -0.7}, "Ge 4s": {"electrons_per_atom": 1.2, "centre_eV": -9.73, "lower_mark_eV": -10.5, "upper_mark_eV": -7.4}, "Ge 4p": {"electrons_per_atom": 2.9, "centre_eV": -3.7, "lower_mark_eV": -5.3, "upper_mark_eV": -2.0}}, "states_at_the_fermi_level_per_eV_per_atom": 0.49, "mean_states_per_eV_per_atom_in_ranges_from_the_fermi_level": {"−1.5 to 0 eV": 0.51, "−0.3 to 0 eV": 0.48, "0 to 0.3 eV": 0.62, "0 to 1.5 eV": 0.82}, "shares_at_the_fermi_level_percent": {"Nb 4d": 86, "Ge 4p": 10, "Ge 4s": 1, "the rest": 4}, "states_at_the_fermi_level_per_eV_per_atom_of_its_element": {"Nb 4d": 0.63, "Ge 4s": 0.011, "Ge 4p": 0.14}}, "structure": {"cell": {"a": 3.787, "c": 14.421}, "sites": [["Nb", "4c", 0, 0.5, 0], ["Nb", "4e", 0, 0, 0.1765], ["Ge", "4e", 0, 0, 0.36]], "relaxed_in": "r²SCAN", "starting_structure": "a calculated one from the Alexandria database"}, "ground_state": {"method": "r²SCAN", "program": "our DFT code", "energy_above_hull_meV_per_atom": 83, "magnetic_order": "none"}, "notes_on_the_results": {"notes": ["Within 1.5 eV of the Fermi level the density of states, per eV and atom and averaged over about 0.1 eV, is highest (1.00) at the upper end of that range. Within 1.5 eV of the Fermi level it is lowest (0.44) at −0.50 eV.", "The remaining notes are on the crystal's structure and ground state.", "The crystal lies 83 meV per atom above another structure of this formula, one from Alexandria in space group Pnma."]}, "run_times": {"this_property": ["Our DFT code, r²SCAN single point with density of states (6 atoms, 10×10×10 k-mesh, 18×18×18 k-mesh for the density of states): 15 s on 16 vCPUs (AMD EPYC)."]}}